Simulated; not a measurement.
{"series": "Crystals in P6_3/mmc with 4 K and 2+6 X in the primitive cell: Hall coefficients", "what_changes": "the element X, and at times its site or the structure's type", "about": "These values are gathered from the members' own records, and the series may have further members that aren't given here. A pair of members is compared in the methods that have both. The methods disagree on it if two put it in opposite orders, each by more than any stated margin, and it's otherwise too close to tell if one is within that margin. Signs are counted likewise. A percentage is null where the mean size is within the margin. Agreement between methods doesn't show that they're right.", "quantities": [{"quantity": "the mean weak-field Hall coefficient at 295 K, for equal mean free paths, in 1e-10 m³/C", "methods_and_checks": ["Plane-wave PAW DFT, on perfect crystals at zero pressure, some of which may really be disordered, or stable only at another pressure or temperature. The main method is r²SCAN. Every method takes the main one's 0 K lattice. The transport is semiclassical, and the scattering isn't calculated: all states are assumed to have equal paths. The mean is a third of the Hall tensor's trace, and is negative for electrons. Our Hall coefficients missed their lab check, which was fixed beforehand for equal paths. In 15 nonmagnetic compounds at room temperature, two of them silicides and none an aluminide, the main method's differed from the measured ones by a median 59%, with one sign wrong, and 5 of 14 elements' signs were wrong too. For equal times the compounds' differed by 57%, with no sign wrong. With the phonons' own scattering they differed by 39%, with no sign wrong, in the 14 that gave a value. Most of the measurements are of films or were read off figures, and three doubtful ones were left out. Other studies of three of our worst misses, which we looked for only afterwards, differ from those used by up to tenfold and lie nearer to ours, so these figures may overstate our errors up to twofold."], "members": [{"member": "KNa2 (P6_3/mmc)", "note": "In r²SCAN the search couldn't confirm that it has no lower, magnetic state. In HSE06 the program warned of a possible lower state, with a gap or unpaired spins, though true metals can get that warning too. None was searched for. In r²SCAN its bands' parts of the mean Hall coefficient for equal paths nearly cancel, so unequal scattering could change even its sign.", "r²SCAN": -3.12, "PBEsol": -3.52, "LAK": -3.23, "HSE06": -3.43}, {"member": "KAg2 (P6_3/mmc)", "note": "In HSE06 the program warned of a possible lower state, with a gap or unpaired spins, though true metals can get that warning too. None was searched for.", "r²SCAN": -2.12, "PBEsol": -2.08, "LAK": -2.11, "HSE06": -2.14, "r²SCAN with spin–orbit coupling": -2.09}, {"member": "KSn2 (P6_3/mmc)", "note": "In HSE06 the program warned of a possible lower state, with a gap or unpaired spins, though true metals can get that warning too. None was searched for. In r²SCAN its bands' parts of the mean Hall coefficient for equal paths nearly cancel, so unequal scattering could change even its sign.", "r²SCAN": -1.41, "PBEsol": -1.52, "LAK": -1.45, "HSE06": -1.49, "r²SCAN with spin–orbit coupling": -1.52}, {"member": "KAu2 (P6_3/mmc)", "note": "In HSE06 the program warned of a possible lower state, with a gap or unpaired spins, though true metals can get that warning too. None was searched for.", "r²SCAN": -2.18, "PBEsol": -2.13, "LAK": -2.21, "HSE06": -2.19, "r²SCAN with spin–orbit coupling": -2.11}, {"member": "KPb2 (P6_3/mmc)", "note": "In HSE06 the program warned of a possible lower state, with a gap or unpaired spins, though true metals can get that warning too. None was searched for. In r²SCAN its bands' parts of the mean Hall coefficient for equal paths nearly cancel, so unequal scattering could change even its sign.", "r²SCAN": -1.26, "PBEsol": -1.25, "LAK": -1.19, "HSE06": -1.5, "r²SCAN with spin–orbit coupling": -1.2}], "agreement": {"margin": 0.05, "all methods": {"on_each_member's_sign": {"agree": 5, "disagree": 0}, "on_each_pair's_order": {"agree": 8, "disagree": 0, "too_close_to_tell": 2}}, "PBEsol against r²SCAN": {"on_each_member's_sign": {"agree": 5, "disagree": 0}, "on_each_pair's_order": {"agree": 9, "disagree": 0, "too_close_to_tell": 1}, "mean_difference": -0.082, "mean_absolute_difference_as_percent_of_the_mean_size": 6.0, "mean_absolute_difference_in_changes_between_members_as_percent_of_their_mean_size": 23.4}, "LAK against r²SCAN": {"on_each_member's_sign": {"agree": 5, "disagree": 0}, "on_each_pair's_order": {"agree": 10, "disagree": 0}, "mean_difference": -0.02, "mean_absolute_difference_as_percent_of_the_mean_size": 2.6, "mean_absolute_difference_in_changes_between_members_as_percent_of_their_mean_size": 9.1}, "HSE06 against r²SCAN": {"on_each_member's_sign": {"agree": 5, "disagree": 0}, "on_each_pair's_order": {"agree": 8, "disagree": 0, "too_close_to_tell": 2}, "mean_difference": -0.132, "mean_absolute_difference_as_percent_of_the_mean_size": 6.5, "mean_absolute_difference_in_changes_between_members_as_percent_of_their_mean_size": 18.3}, "r²SCAN with spin–orbit coupling against r²SCAN": {"on_each_member's_sign": {"agree": 4, "disagree": 0}, "on_each_pair's_order": {"agree": 5, "disagree": 0, "too_close_to_tell": 1}, "mean_difference": 0.0125, "mean_absolute_difference_as_percent_of_the_mean_size": 3.9, "mean_absolute_difference_in_changes_between_members_as_percent_of_their_mean_size": 16.4}}}, {"quantity": "the mean weak-field Hall coefficient at 295 K, for equal relaxation times, in 1e-10 m³/C", "methods_and_checks": ["Plane-wave PAW DFT, on perfect crystals at zero pressure, some of which may really be disordered, or stable only at another pressure or temperature. The main method is r²SCAN. Every method takes the main one's 0 K lattice. The transport is semiclassical, and the scattering isn't calculated: all states are assumed to have equal times. The mean is a third of the Hall tensor's trace, and is negative for electrons. Our Hall coefficients missed their lab check, which was fixed beforehand for equal paths. In 15 nonmagnetic compounds at room temperature, two of them silicides and none an aluminide, the main method's differed from the measured ones by a median 59%, with one sign wrong, and 5 of 14 elements' signs were wrong too. For equal times the compounds' differed by 57%, with no sign wrong. With the phonons' own scattering they differed by 39%, with no sign wrong, in the 14 that gave a value. Most of the measurements are of films or were read off figures, and three doubtful ones were left out. Other studies of three of our worst misses, which we looked for only afterwards, differ from those used by up to tenfold and lie nearer to ours, so these figures may overstate our errors up to twofold."], "members": [{"member": "KNa2 (P6_3/mmc)", "note": "In r²SCAN the search couldn't confirm that it has no lower, magnetic state. In HSE06 the program warned of a possible lower state, with a gap or unpaired spins, though true metals can get that warning too. None was searched for. In r²SCAN its bands' parts of the mean Hall coefficient for equal paths nearly cancel, so unequal scattering could change even its sign.", "r²SCAN": -2.77, "PBEsol": -3.61, "LAK": -2.95, "HSE06": -3.29}, {"member": "KAg2 (P6_3/mmc)", "note": "In HSE06 the program warned of a possible lower state, with a gap or unpaired spins, though true metals can get that warning too. None was searched for.", "r²SCAN": -1.85, "PBEsol": -1.91, "LAK": -1.96, "HSE06": -2.13, "r²SCAN with spin–orbit coupling": -1.76}, {"member": "KSn2 (P6_3/mmc)", "note": "In HSE06 the program warned of a possible lower state, with a gap or unpaired spins, though true metals can get that warning too. None was searched for. In r²SCAN its bands' parts of the mean Hall coefficient for equal paths nearly cancel, so unequal scattering could change even its sign.", "r²SCAN": -1.24, "PBEsol": -1.0, "LAK": -1.13, "HSE06": -1.23, "r²SCAN with spin–orbit coupling": -1.44}, {"member": "KAu2 (P6_3/mmc)", "note": "In HSE06 the program warned of a possible lower state, with a gap or unpaired spins, though true metals can get that warning too. None was searched for.", "r²SCAN": -1.72, "PBEsol": -1.78, "LAK": -1.59, "HSE06": -2.11, "r²SCAN with spin–orbit coupling": -1.6}, {"member": "KPb2 (P6_3/mmc)", "note": "In HSE06 the program warned of a possible lower state, with a gap or unpaired spins, though true metals can get that warning too. None was searched for. In r²SCAN its bands' parts of the mean Hall coefficient for equal paths nearly cancel, so unequal scattering could change even its sign.", "r²SCAN": -2.2, "PBEsol": -2.17, "LAK": -2.13, "HSE06": -2.21, "r²SCAN with spin–orbit coupling": -1.14}], "agreement": {"margin": 0.05, "all methods": {"on_each_member's_sign": {"agree": 5, "disagree": 0}, "on_each_pair's_order": {"agree": 6, "disagree": 3, "too_close_to_tell": 1}}, "PBEsol against r²SCAN": {"on_each_member's_sign": {"agree": 5, "disagree": 0}, "on_each_pair's_order": {"agree": 10, "disagree": 0}, "mean_difference": -0.138, "mean_absolute_difference_as_percent_of_the_mean_size": 12.6, "mean_absolute_difference_in_changes_between_members_as_percent_of_their_mean_size": 63.6}, "LAK against r²SCAN": {"on_each_member's_sign": {"agree": 5, "disagree": 0}, "on_each_pair's_order": {"agree": 10, "disagree": 0}, "mean_difference": 0.004, "mean_absolute_difference_as_percent_of_the_mean_size": 6.1, "mean_absolute_difference_in_changes_between_members_as_percent_of_their_mean_size": 23.7}, "HSE06 against r²SCAN": {"on_each_member's_sign": {"agree": 5, "disagree": 0}, "on_each_pair's_order": {"agree": 9, "disagree": 0, "too_close_to_tell": 1}, "mean_difference": -0.238, "mean_absolute_difference_as_percent_of_the_mean_size": 12.4, "mean_absolute_difference_in_changes_between_members_as_percent_of_their_mean_size": 40.7}, "r²SCAN with spin–orbit coupling against r²SCAN": {"on_each_member's_sign": {"agree": 4, "disagree": 0}, "on_each_pair's_order": {"agree": 3, "disagree": 3}, "mean_difference": 0.268, "mean_absolute_difference_as_percent_of_the_mean_size": 21.0, "mean_absolute_difference_in_changes_between_members_as_percent_of_their_mean_size": 126.6}}}, {"quantity": "the transverse magnetoresistance at 295 K, in 10 T and for a path of 10 nm, in %", "methods_and_checks": ["Plane-wave PAW DFT, on perfect crystals at zero pressure, some of which may really be disordered, or stable only at another pressure or temperature. The main method is r²SCAN. Every method takes the main one's 0 K lattice. The transport is semiclassical, and the scattering isn't calculated: all states are assumed to have equal paths. It's a mean over three axes at right angles, and has no lab check."], "members": [{"member": "KNa2 (P6_3/mmc)", "note": "In r²SCAN the search couldn't confirm that it has no lower, magnetic state. In HSE06 the program warned of a possible lower state, with a gap or unpaired spins, though true metals can get that warning too. None was searched for.", "r²SCAN": 4.8, "PBEsol": 4.8, "LAK": 4.8, "HSE06": 4.7}, {"member": "KAg2 (P6_3/mmc)", "note": "In HSE06 the program warned of a possible lower state, with a gap or unpaired spins, though true metals can get that warning too. None was searched for.", "r²SCAN": 1.0, "PBEsol": 1.0, "LAK": 1.0, "HSE06": 1.1, "r²SCAN with spin–orbit coupling": 1.2}, {"member": "KSn2 (P6_3/mmc)", "note": "In HSE06 the program warned of a possible lower state, with a gap or unpaired spins, though true metals can get that warning too. None was searched for.", "r²SCAN": 2.4, "PBEsol": 2.2, "LAK": 2.5, "HSE06": 2.4, "r²SCAN with spin–orbit coupling": 3.1}, {"member": "KAu2 (P6_3/mmc)", "note": "In HSE06 the program warned of a possible lower state, with a gap or unpaired spins, though true metals can get that warning too. None was searched for.", "r²SCAN": 0.8, "PBEsol": 0.81, "LAK": 0.77, "HSE06": 0.82, "r²SCAN with spin–orbit coupling": 0.83}, {"member": "KPb2 (P6_3/mmc)", "note": "In HSE06 the program warned of a possible lower state, with a gap or unpaired spins, though true metals can get that warning too. None was searched for.", "r²SCAN": 2.4, "PBEsol": 2.5, "LAK": 2.4, "HSE06": 2.4, "r²SCAN with spin–orbit coupling": 2.6}], "agreement": {"margin": 0.01, "all methods": {"on_each_member's_sign": {"agree": 5, "disagree": 0}, "on_each_pair's_order": {"agree": 9, "disagree": 1}}, "PBEsol against r²SCAN": {"on_each_member's_sign": {"agree": 5, "disagree": 0}, "on_each_pair's_order": {"agree": 9, "disagree": 0, "too_close_to_tell": 1}, "mean_difference": -0.018, "mean_absolute_difference_as_percent_of_the_mean_size": 2.7, "mean_absolute_difference_in_changes_between_members_as_percent_of_their_mean_size": 6.5}, "LAK against r²SCAN": {"on_each_member's_sign": {"agree": 5, "disagree": 0}, "on_each_pair's_order": {"agree": 9, "disagree": 0, "too_close_to_tell": 1}, "mean_difference": 0.014, "mean_absolute_difference_as_percent_of_the_mean_size": 1.1, "mean_absolute_difference_in_changes_between_members_as_percent_of_their_mean_size": 2.8}, "HSE06 against r²SCAN": {"on_each_member's_sign": {"agree": 5, "disagree": 0}, "on_each_pair's_order": {"agree": 9, "disagree": 0, "too_close_to_tell": 1}, "mean_difference": 0.004, "mean_absolute_difference_as_percent_of_the_mean_size": 1.9, "mean_absolute_difference_in_changes_between_members_as_percent_of_their_mean_size": 4.5}, "r²SCAN with spin–orbit coupling against r²SCAN": {"on_each_member's_sign": {"agree": 4, "disagree": 0}, "on_each_pair's_order": {"agree": 5, "disagree": 0, "too_close_to_tell": 1}, "mean_difference": 0.283, "mean_absolute_difference_as_percent_of_the_mean_size": 17.1, "mean_absolute_difference_in_changes_between_members_as_percent_of_their_mean_size": 32.4}}}]}